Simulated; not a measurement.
{"formula": "Na5Li4Ti5O14", "space_group": "P1", "property": "Bader charges", "method": {"name": "r²SCAN+U (U = 1.4 eV on Ti), with Bader's analysis of the density", "program": "our DFT code", "known_error": "In our tests on over 100 crystals, our DFT code's and VASP's mean charges of an element differed by 0.01 e in the median, and by about 0.3 e at most, in perchlorates, where our DFT code's match a calculation with all the electrons."}, "notes": ["Sites are numbered by element in the order of the structure's list, and are given only where an element's atoms differ by 0.05 e or more.", "A Bader charge is not an oxidation state: in a salt it's usually smaller, and in an alloy it also counts how the atoms share the space.", "Our own script averages the atoms' charges, and gives any maximum of the density on a bond between two like atoms of a non-metal or metalloid to those atoms.", "The remaining notes are on the crystal's structure and ground state.", "r²SCAN+U can choose the wrong magnetic order, or give one to a crystal that really has none.", "A U can give moments to a compound with one d electron that really has none, as it does the metal SrVO₃, and VO₂, whose ions really pair."], "caution": "The crystal's structure or ground state is in some doubt; see the notes after the results.", "structure": {"cell": {"a": 5.173, "b": 6.959, "c": 8.126, "alpha": 88.22, "beta": 77.97, "gamma": 82.14}, "sites": [["Na", "1a", 0, 0, 0], ["Na", "1a", 0.1336, 0.7024, 0.703], ["Na", "1a", 0.4076, 0.1416, 0.1361], ["Na", "1a", 0.5596, 0.8617, 0.8553], ["Na", "1a", 0.8464, 0.2731, 0.2813], ["Li", "1a", 0.0536, 0.8514, 0.3605], ["Li", "1a", 0.269, 0.4104, 0.441], ["Li", "1a", 0.3511, 0.2918, 0.7816], ["Li", "1a", 0.7284, 0.5726, 0.5462], ["Ti", "1a", 0.1991, 0.5689, 0.0754], ["Ti", "1a", 0.4857, 0.0062, 0.5033], ["Ti", "1a", 0.6223, 0.7149, 0.2291], ["Ti", "1a", 0.7743, 0.4281, 0.9171], ["Ti", "1a", 0.9125, 0.1517, 0.6417], ["O", "1a", 0.085, 0.324, 0.0185], ["O", "1a", 0.1763, 0.1318, 0.4183], ["O", "1a", 0.231, 0.0161, 0.7161], ["O", "1a", 0.3182, 0.8166, 0.125], ["O", "1a", 0.422, 0.725, 0.4509], ["O", "1a", 0.4449, 0.555, 0.8558], ["O", "1a", 0.5087, 0.4549, 0.1689], ["O", "1a", 0.5968, 0.2531, 0.539], ["O", "1a", 0.6939, 0.1612, 0.8644], ["O", "1a", 0.7062, 0.9669, 0.2667], ["O", "1a", 0.7955, 0.8959, 0.5907], ["O", "1a", 0.8839, 0.6925, 0.9923], ["O", "1a", 0.9462, 0.582, 0.299], ["O", "1a", 0.9886, 0.4122, 0.67]], "relaxed_in": "r²SCAN+U (U = 1.4 eV on Ti)", "starting_structure": "a calculated one from the Materials Project"}, "values": {"mean_charges_e": {"Na": 0.86, "Li": 0.9, "Ti": 2.28, "O": -1.38}, "charges_of_unlike_sites_e": {"Ti1": 2.35, "Ti2": 2.34, "Ti3": 2.33, "Ti4": 2.03, "Ti5": 2.33, "O1": -1.4, "O2": -1.39, "O3": -1.35, "O4": -1.37, "O5": -1.37, "O6": -1.37, "O7": -1.39, "O8": -1.37, "O9": -1.38, "O10": -1.35, "O11": -1.38, "O12": -1.38, "O13": -1.39, "O14": -1.42}, "mean_basin_volumes_Å3": {"Na": 7.3, "Li": 3.2, "Ti": 7.1, "O": 14.2}}, "ground_state": {"method": "r²SCAN+U", "program": "our DFT code", "energy_above_hull_meV_per_atom": 18, "magnetic_order": "ferromagnetic", "kind_of_order_is_decided_in_this_method": false}, "notes_on_the_results": {"notes": ["The remaining notes are on the crystal's structure and ground state.", "The magnetic order is undecided, since the lowest states are too close to rank with confidence.", "The gap depends on the order: in r²SCAN+U and on the same k-points, another state, with opposed spins and no net moment, has a gap that is 0.05 eV wider."]}, "run_times": {"this_property": ["Our DFT code, r²SCAN+U single point with Bader charges (28 atoms, 144 k-points, spin-polarised): 69 s on 16 vCPUs (AMD EPYC)."]}}